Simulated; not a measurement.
{"formula": "CoGa2O4", "space_group": "Imma", "property": "a calculation that gave no result", "of": "the paramagnet's gap, local moment and mass enhancement, from its frontier d bands alone", "method": {"name": "DMFT on the frontier bands, starting from the crystal as relaxed in r²SCAN+U (U = 2.3 eV on Co)", "program": "Quantum ESPRESSO 7.5", "settings": {"bands": "r2scan", "kelvin": 600}, "in_general": "Dynamical mean-field theory, by quantum Monte Carlo without magnetic order, on only the r²SCAN d bands at the Fermi level, which must stand apart. U and J come from the constrained RPA, raised by 15% (PBEsol's by 30%) where only some d orbitals count. Only density–density terms are kept. Correlations between atoms, spin–orbit coupling and other bands, which may narrow a gap, are left out. Quantum ESPRESSO gives the bands, our DFT code U and J, w2dynamics the impurity's solution, and TRIQS the lattice sums. Our own scripts choose the bands, run the loop, fit the self-energy, and derive gaps, masses and γ.", "caveats": ["The real crystal is a cubic spinel with somewhat over half its Co on octahedral sites, mixed with Ga, and the rest on tetrahedral ones. This is an ordered model with all of it on octahedral sites, in Imma, whose a and b axes lie at 45° to the cube's."]}, "notes": ["Its times may leave out other runs that it had begun."], "structure": {"cell": {"a": 5.794, "b": 5.935, "c": 8.356}, "sites": [["Co", "4c", 0.25, 0.25, 0.25], ["Ga", "4a", 0, 0, 0], ["Ga", "4e", 0, 0.25, 0.6345], ["O", "8h", 0, 0.0043, 0.235], ["O", "8i", 0.2349, 0.25, 0.9978]], "relaxed_in": "r²SCAN+U (U = 2.3 eV on Co)", "starting_structure": "a calculated one from the Alexandria database"}, "notes_on_the_results": {"notes": ["In r²SCAN without spin, other bands cross Co's d bands or pass the Fermi level beside them, and this tool doesn't disentangle bands, so neither some of the d orbitals nor all five can be treated alone. Its states at the Fermi level are mostly of two d orbitals. Bands from above, with little of Co's d character, cross or mix with their bands in 7% of the zone, about 0.1 eV below the Fermi level."]}, "run_times": {"this_calculation": ["Quantum ESPRESSO, r²SCAN ground state and orbital-projected bands, 2 runs (14 atoms): 5.3 to 6.1 min each on 16 vCPUs (AMD EPYC)."]}}